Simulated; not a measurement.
{"property": "adsorption energy", "adsorbate": "Mo(C6H6)2", "adsorbate_name": "bis(benzene)molybdenum", "adsorbate_formula": "C12H12Mo", "surface": "Ru(0001), with a quarter layer of O in hcp hollows (2×2)", "series": ["Adsorption of compounds of Mo on Ru(0001), with a quarter layer of O in hcp hollows (2×2), changing the ligands", "Adsorption of Mo(C6H6)2 on metals with adsorbed O, changing the metal, with its usual cover of O", "Adsorption of Mo(C6H6)2 on the metals, nitrides and oxides that meet in selective deposition, changing the surface", "Adsorption of Mo(C6H6)2 on Ru(0001), changing how the surface is ended"], "definition": "The energy of the slab with one adsorbate, less those of the relaxed clean slab and the free adsorbate, so that a negative one means binding. It has no zero-point, thermal or spin–orbit term.", "method": "Plane-wave PAW DFT, with a dipole correction and Gaussian smearing of 0.2 eV, extrapolated to none. r²SCAN+rVV10 relaxed the slabs at a cutoff of 570 eV with a shifted 2×2 mesh, and their energies are single points with a shifted 3×3 mesh. rev-vdW-DF2 and vdW-DF2 each relaxed the lowest structure and its references again, with no search of its own (so a looser form may be lower in it) and with the slab scaled to its own lattice, at 510 eV (570 for vdW-DF2). The free adsorbate is in a box, at Γ with 0.01 eV of smearing, relaxed from a conformer that the learned potential OrbMol chose. The DFT code's cutoffs are the middle of a smooth edge, and its single points have its search for lower electronic states. The slab's runs have no spin, and that with the adsorbate was tested for a magnetic state.", "slab": "The slab was cut from the bulk crystal, with 4 atomic layers. The lowest 2 are held at the bulk's places. Its cell has 64 Ru and 4 O, and one adsorbate on one side, which is 0.99 per nm².", "search": "The learned potential PET-MAD with D3 and another learned potential proposed poses from 240 starts and 48 further moves. DFT took a few steps in 15 trials, and went on to relax 7. The search was for the whole molecule, and didn't look for its reactions, whose products may lie much lower. A further search with PET-MAD, from 80 more starts, let the molecule's ligands slip on its metal, and DFT's trials include its best whole poses. Starts were put in contact, so a barrier may lie between the gas and a structure here.", "known_errors": "This sort of face wasn't checked against measurements. On others r²SCAN+rVV10 mostly bound small adsorbates too strongly, with mean errors of 23% for atoms, radicals and CO on bare metals, 31% for other molecules there and 41% on bare conducting compounds. Against the RPA on its own structures, on Cu, Ru, Mo and TiN, r²SCAN+rVV10 bound molecules more strongly by 0.42 eV on average (44%, in 38 cases), and atoms and radicals by 0.45 eV (12%, in 17). rev-vdW-DF2 did so by 21% and 13%. In 70 random cases, two searches that were at least as thorough as this one differed by over 0.05 eV in five (by up to 1.2 eV, or about 50%), and in a sixth only one of them found a minimum with the molecule whole. So a lower structure is missed in a few per cent or more. In 25 cases, 1.3 to 2 times the area moved the energy by 0.02 eV on average (1%), and 0.19 at most. On ten metallic faces two more held layers moved CO's and O's energies by 0.06 eV on average (2%), and by 0.13 at most.", "notes": ["A ligand has slipped or loosened, so that 3 of the molecule's 12 Mo–C bonds are still near a normal length."], "doubts": ["Some of these results are doubtful; see the notes after them."], "adsorption_energy_eV": {"r²SCAN+rVV10": -2.01, "rev-vdW-DF2": -1.69, "vdW-DF2": null}, "why_null": {"vdW-DF2": "It didn't keep this form in that functional. It is split into C6H6Mo (bonded to the surface's O and Ru) and C6H6 (with no bond to the surface). Within the adsorbate 10 Mo–C bonds opened. Within the slab 2 Ru–O bonds opened."}, "agreement": "The 2 functionals agree on the sign. They span 0.32 eV, or 16% of r²SCAN+rVV10's value.", "lower_product_from_another_start": {"about": "So in r²SCAN+rVV10 the whole adsorbate is at best metastable. The barrier to this wasn't calculated and may be high, and other products may lie lower.", "binding": "It is split into C6H6Mo (bonded to the surface's O and Ru) and C6H6 (with no bond to the surface). Within the adsorbate 6 Mo–C bonds opened.", "energy_from_the_same_zero_eV": {"r²SCAN+rVV10": -2.84, "rev-vdW-DF2": -2.55, "vdW-DF2": -2.82}}, "in_r²SCAN+rVV10": {"geometry": {"about": "A bond here is a distance within 0.4 Å of the sum of two covalent radii, or 0.3 Å with H.", "binding": "Its Mo is bonded to 1 O and 3 Ru of the surface; 1 of its H is bonded to 1 Ru of the surface; 1 of its C is bonded to 1 Ru of the surface. Within the adsorbate 7 Mo–C bonds opened. Within the slab 1 Ru–O bond opened.", "bonds_to_the_surface": {"adsorbate Mo (which had bonds to 12 C) to surface Ru (which had 1 O among its neighbours)": {"ang": [2.26, 2.59], "bond_index_ICOBI": [1.4, 0.51]}, "adsorbate Mo (which had bonds to 12 C) to surface O (which had bonds to 3 Ru)": {"ang": [1.96], "bond_index_ICOBI": [0.73]}, "adsorbate Mo (which had bonds to 12 C) to surface Ru": {"ang": [2.9], "bond_index_ICOBI": [0.26]}, "adsorbate H (which had bonds to 1 C) to surface Ru": {"ang": [1.89], "bond_index_ICOBI": [0.1]}, "adsorbate C (which had bonds to 2 C, 1 H and 1 Mo) to surface Ru": {"ang": [2.45], "bond_index_ICOBI": [0.16]}}, "height_of_its_lowest_Mo_over_the_outermost_O_ang": 0.71, "its_most_changed_bonds_free_and_adsorbed_ang": {"Mo–C": [[2.277, 4.389], [2.277, 4.177], [2.277, 3.82], [2.277, 3.773]], "C–H": [[1.083, 1.16], [1.083, 1.09], [1.083, 1.085], [1.083, 1.085]], "C–C": [[1.417, 1.371], [1.417, 1.373], [1.417, 1.382], [1.417, 1.449]]}, "largest_move_in_the_slab_but_for_H_ang": {"O": 1.21}, "shortest_distance_to_its_periodic_images_ang": 3.0}, "parts_of_the_energy_eV": {"straining_the_slab": 1.43, "straining_the_adsorbate": 6.7, "between_its_periodic_images_without_the_slab": -0.06, "joining_the_two_in_those_shapes": -10.08}, "rVV10's_term_within_the_whole_eV": -1.09, "bader_charges_e": {"net_on_the_adsorbate's_atoms": 0.9, "at_its_closest_bonds_before_and_after": {"surface Ru (which had 1 O among its neighbours)": [0.24, -0.18], "surface O (which had bonds to 3 Ru)": [-0.93, -1.01], "adsorbate Mo (which had bonds to 12 C)": [1.01, 1.22], "adsorbate H (which had bonds to 1 C)": [0.03, 0.01]}}, "dipole_of_the_free_adsorbate_debye": 0.0, "work_function_clean_and_covered_eV": [5.29, 3.69], "d_band_centre_of_the_clean_site_from_the_fermi_level_eV": {"Ru": -1.81}, "other_relaxed_structures": [{"binding": "Its H is near enough to the surface's Ru for a long or partial bond.", "closest_bonds": ["adsorbate H (which had bonds to 1 C) to surface Ru, 2.36 Å"], "energy_from_the_same_zero_eV": -1.39}, {"binding": "Its Mo is bonded to 1 O of the surface; 2 of its H are each bonded to 1 Ru of the surface. Within the adsorbate 2 Mo–C bonds opened.", "closest_bonds": ["adsorbate Mo (which had bonds to 12 C) to surface O (which had bonds to 3 Ru), 2.08 Å", "adsorbate H (which had bonds to 1 C) to surface Ru, 1.95 Å"], "energy_from_the_same_zero_eV": -1.17}], "structure": {"about": "In Å, from the slab's nearest atom, with z along the outward normal.", "cell_ang": [[10.788, 0.0, 0.0], [-5.394, 9.343, 0.0], [0.0, 0.0, 28.0]], "adsorbate": ["Mo 1.71 -1.35 1.91", "C -0.15 -1.10 4.63", "C -0.29 -1.09 3.21", "C 0.11 0.07 2.45", "C 0.87 1.06 3.17", "C 1.10 0.95 4.52", "C 0.54 -0.11 5.28", "H -0.60 -1.91 5.19", "H -0.98 -1.79 2.76", "H -0.67 0.50 1.70", "H 1.23 1.93 2.64", "H 1.68 1.71 5.02", "H 0.66 -0.13 6.35", "C 4.39 -4.24 3.29", "C 4.00 -2.98 3.69", "C 2.64 -2.68 3.86", "C 1.67 -3.66 3.60", "C 2.07 -4.93 3.17", "C 3.42 -5.23 3.05", "H 5.44 -4.48 3.17", "H 4.74 -2.20 3.86", "H 2.35 -1.75 4.33", "H 0.62 -3.47 3.77", "H 1.32 -5.69 2.97", "H 3.73 -6.22 2.78"], "nearest_atoms_of_the_slab": ["Ru 0.00 0.00 0.00", "O 3.60 -0.98 1.55", "Ru 1.21 -2.42 -0.01", "O -0.03 3.13 1.06", "O -0.04 -6.24 1.10", "O -2.76 -1.56 1.11", "Ru 2.71 0.09 0.01", "Ru -1.47 2.30 -0.06", "Ru 1.40 2.31 -0.07", "Ru -2.75 0.08 -0.04", "Ru -1.36 -2.40 -0.06", "Ru 4.04 -2.32 -0.02", "Ru 5.34 -4.55 -0.05", "Ru 1.38 -7.05 -0.05", "Ru 2.63 -4.64 -0.12", "Ru -0.09 -4.61 -0.06", "Ru 3.92 2.32 -0.05"]}}, "as_the_other_functionals_relaxed_it": {"rev-vdW-DF2": {"lattice_longer_by_percent": 0.5, "binding": "Its Mo is bonded to 1 O and 3 Ru of the surface; 1 of its H is bonded to 1 Ru of the surface; 1 of its C is bonded to 1 Ru of the surface. Within the adsorbate 8 Mo–C bonds opened. Within the slab 1 Ru–O bond opened.", "bond_from_its_Mo_to_Ru_ang": 2.28}}, "orbital_levels_from_the_vacuum_eV": {"about": "An empty level within 1.2 eV of the vacuum is left out.", "r²SCAN+rVV10": {"free_adsorbate": {"highest_filled": -3.15, "lowest_empty": -1.27}}}, "notes_on_the_results": {"doubts": ["It counts as whole, but has 9 Mo–C bonds stretched by over 18%, and so has gone part of the way to a reaction."]}, "runs_below": "They are those on the slab with its adsorbate, and any that ran out of memory. The references' had like inputs, and are left out with their warnings. The first steps were stopped after six on purpose, which the DFT code can call a failure.", "run_times": ["relaxations with a learned potential, and not DFT (93 atoms): 31 s on one shared H100.", "search for poses with the learned potential PET-MAD-S 1.6.0 and D3, 2 runs (93 atoms): 1,027 to 1,413 s each on 16 vCPUs (AMD EPYC).", "r²SCAN+rVV10 first steps from several poses in the DFT code, 5 runs (93 atoms): 277 to 1,225 s each on 8 vCPUs (AMD EPYC, Intel Xeon).", "r²SCAN+rVV10 relaxation, 7 runs (93 atoms): 85 to 1,443 s each on 8 vCPUs (AMD EPYC, Intel Xeon).", "r²SCAN+rVV10 single point (93 atoms): 1,084 s on 16 vCPUs (AMD EPYC).", "r²SCAN+rVV10 single point, 3 runs (93 atoms): 648 to 883 s each on 8 vCPUs (AMD EPYC, Intel Xeon).", "rev-vdW-DF2 relaxation, 2 runs (93 atoms): 706 to 1,258 s each on 8 vCPUs (AMD EPYC, Intel Xeon).", "rev-vdW-DF2 single point, 2 runs (93 atoms): 137 to 179 s each on 8 vCPUs (AMD EPYC).", "vdW-DF2 relaxation, 2 runs (93 atoms): 792 to 1,653 s each on 8 vCPUs (AMD EPYC, Intel Xeon).", "vdW-DF2 single point, 2 runs (93 atoms): 160 to 194 s each on 8 vCPUs (AMD EPYC, Intel Xeon)."]}